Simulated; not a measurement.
{"formula": "KFe2S3", "space_group": "Cmcm", "property": "electronic permittivity and Born charges", "method": {"name": "HSE06 perturbation theory, with the ions held, on the structure from r²SCAN, in its magnetic order and averaged over that order's domains", "program": "dft", "known_error": "In our tests of HSE06 on 15 magnetic insulators, beside four in which it gave no value or didn't finish, the electronic permittivity was typically 6% from the measured one, and no crystal's mean error was much over 10%, except in two compounds of Eu, whose values were 20 and 51% too high."}, "notes": ["The indices and the reflectance, at normal incidence, hold well below the gap and above the vibrations, and the polarisability is by Clausius and Mossotti's relation. A single permittivity is a mean over directions, and the single index and the reflectance follow from the mean electronic permittivity. The principal indices are listed lowest first, and the birefringence is their spread.", "Tensors have x along a and y in the plane of a and b, and a Born tensor is that of the atom at its site's listed position, with a row for each direction of the field. An element's sites are numbered in the structure's order.", "The structure's stability wasn't tested in HSE06.", "The remaining notes are on the crystal's structure and ground state.", "r²SCAN can choose the wrong magnetic order, or give one to a crystal that really has none."], "caution": "Some of these results are doubtful; see the notes after them.", "values": {"electronic_permittivity": 5.38, "refractive_index": 2.32, "principal_refractive_indices": [1.959, 2.362, 2.592], "birefringence": 0.633, "reflectance_below_the_gap": 0.158, "electronic_polarisability_Å3_per_formula_unit": 19.6, "electronic_permittivity_tensor": [[5.58, 0, 0], [0, 3.84, 0], [0, 0, 6.72]], "born_charges_e": [{"site": "K", "mean": 1.44, "tensor": [[1.6, 0, 0], [0, 1.4, 0], [0, 0, 1.32]]}, {"site": "Fe", "mean": 1.26, "tensor": [[0.47, 0, 0], [0, 0.78, -0.46], [0, -0.6, 2.54]]}, {"site": "S1", "mean": -0.68, "tensor": [[0.7, 0, 0], [0, -0.61, 0], [0, 0, -2.12]]}, {"site": "S2", "mean": -1.65, "tensor": [[-1.62, -1.27, 0], [-0.59, -1.18, 0], [0, 0, -2.14]]}]}, "structure": {"cell": {"a": 9.016, "b": 11.21, "c": 5.464}, "sites": [["K", "4c", 0, 0.1709, 0.25], ["Fe", "8e", 0.352, 0, 0], ["S", "4c", 0, 0.6157, 0.25], ["S", "8g", 0.2199, 0.8877, 0.25]], "relaxed_in": "r²SCAN", "starting_structure": "a measured one from the Crystallography Open Database"}, "ground_state": {"method": "r²SCAN", "program": "dft", "energy_above_hull_meV_per_atom": 0, "magnetic_order": "antiferromagnetic"}, "notes_on_the_results": {"notes": ["Where the gap without exact exchange is narrow or closed, as it is here, HSE06's electronic permittivity can be far off.", "The remaining notes are on the crystal's structure and ground state.", "Without a U, the gap in r²SCAN of a compound with moments on an open d shell can be several times too narrow."]}, "run_times": {"this_property": ["HSE06 single point (24 atoms, 18 k-points, spin-polarised): 62 s on 16 vCPUs (AMD EPYC).", "HSE06 DFPT permittivity and Born charges with their ground state (24 atoms, 18 k-points, further k-points of its own for the field's response, spin-polarised): 13 min on 32 vCPUs (Intel Xeon).", "Together these used 7.0 vCPU-hours."]}}